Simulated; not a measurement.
{"formula": "MgZr3", "space_group": "I4/mmm", "property": "relaxed structure and formation energy", "method": {"name": "r²SCAN", "program": "dft", "known_error": "On alloys and other crystals with few anions or none in our tests, it missed measured formation enthalpies by 0.05 eV per atom and volumes by 1.5% on average. Its competing phases and elements may have used any of our builds. Put on one zero, their energies agreed within 0.13 meV per atom in nine of ten, but about one magnetic run in fifty ended in another state."}, "notes": ["A learned potential took the relaxation's first steps, and DFT finished it. No distortion of lower symmetry was looked for, except any that an order of spins or orbitals brings, so the crystal may be unstable against one.", "The hull is built from a list of measured and predicted phases of these elements, in the same method. Most of those were relaxed by a learned potential and then loosely by DFT, which in a few left the potential's cell as it was.", "In our tests the cohesive energies of 22 transition metals missed by 0.4 eV per atom on average, and a compound carries its elements' errors in proportion.", "The states at the Fermi level are averaged over about 0.1 eV.", "A label such as Zr1 counts that element's sites, in the structure's order.", "The formation energy is relative to hcp Mg and ω-Zr (lower in r²SCAN than its usual form)."], "structure": {"cell": {"a": 4.464, "c": 18.032}, "sites": [["Mg", "4e", 0, 0, 0.1246], ["Zr", "4c", 0, 0.5, 0], ["Zr", "4d", 0, 0.5, 0.25], ["Zr", "4e", 0, 0, 0.3753]], "relaxed_in": "r²SCAN", "before_relaxation": {"source": "a calculated one from the Alexandria database", "space_group": "I4/mmm", "cell": {"a": 4.464, "c": 18.039}, "sites": [["Mg", "4e", 0, 0, 0.1244], ["Zr", "4c", 0, 0.5, 0], ["Zr", "4d", 0, 0.5, 0.25], ["Zr", "4e", 0, 0, 0.3752]]}}, "values": {"formation_energy_eV_per_atom": 0.039, "energy_above_hull_meV_per_atom": 51, "cohesive_energy_eV_per_atom": 4.66, "band_gap_eV": 0.0, "states_at_fermi_level_per_eV_per_atom": 0.79, "unenhanced_sommerfeld_coefficient_mJ_per_K2_per_mol_of_atoms": 1.87, "density_g_per_cm3": 5.51, "volume_Å3_per_atom": 22.46, "magnetic_order": "none", "dimensions_of_bonding": 3, "is_polar": false, "nearest_neighbours_Å": {"Mg–Zr": 3.16, "Zr–Zr": 3.16}, "neighbours": {"Mg": "12 Zr (4 at 3.16, 4 at 3.17 and 4 at 3.18 Å) [cuboctahedron]", "Zr1": "8 Zr (4 at 3.16 and 4 at 3.17 Å) and 4 Mg at 3.17 Å [cuboctahedron]", "Zr2": "8 Zr (4 at 3.16 and 4 at 3.18 Å) and 4 Mg at 3.18 Å [cuboctahedron]", "Zr3": "4 Mg at 3.16 Å and 8 Zr (4 at 3.17 and 4 at 3.18 Å) [cuboctahedron]"}, "lowest_mixture_of_other_formulas": [{"formula": "MgZr", "space_group": "P4/nmm", "share_of_atoms": 0.5, "formation_energy_eV_per_atom": -0.023, "structure_is_from": "OQMD"}, {"formula": "Zr", "share_of_atoms": 0.5}], "energy_above_that_mixture_meV_per_atom": 51}, "notes_on_the_results": {"notes": ["Another structure of this formula, one from Alexandria in space group P4/mmm, lies 16 meV per atom below the crystal. That structure has a formation energy of 0.023 eV per atom and 23.2 Å³ per atom, and is listed with 4 atoms in its primitive cell. On its own mesh of k-points, that structure's gap is zero in r²SCAN.", "No lower state came from starting with parallel or opposed spins."]}, "run_times": {"relaxation_and_ground_state": ["The learned potential PET-MAD, first guess at the structure, which DFT may not use (8 atoms): 15 s on 4 vCPUs (AMD EPYC).", "r²SCAN single point, 14 runs: from 3 s (8 atoms, 200 k-points, light settings) to 35 s (16 atoms, 100 k-points, spin-polarised, light settings) on 4 vCPUs, summing to 3.8 min.", "r²SCAN single point, 2 runs (16 atoms, 100 k-points, spin-polarised, light settings): 30 to 43 s each on 16 vCPUs (Intel Xeon).", "r²SCAN relaxation (8 atoms, 243 k-points, 5 steps): 16 s on 4 vCPUs (Intel Xeon).", "r²SCAN single point with band energies (8 atoms, 243 k-points, bands at 127 k-points): 12 s on 4 vCPUs (Intel Xeon).", "Together these used 38 vCPU-minutes."]}}